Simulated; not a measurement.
{"material": "amorphous SiO₂/largely crystalline HfO₂ with an oxide layer of 50% Ce and 50% W", "family": "dipole layers between amorphous silica and largely crystalline hafnia", "design": {"dopant": "Ce", "codopant": "W", "share": 50}, "added_cations_1e14_per_cm2": {"Ce": 3.63, "W": 3.63}, "method": "Learned potentials made this structure. NEP89 quenched the two films, and PET-MAD relaxed them, and then, with every mass set to 25 u, melted the middle of the stack at 5000 K, held it at 3200 K for 4.5 ps, cooled it to 1400 K in 9 ps and then to 100 K, and relaxed it. r²SCAN at 500 eV (PAW, Γ point, dipole correction) then relaxed it for up to 12 steps, towards 0.12 eV/Å. Atoms tagged 0 stayed where the potentials put them, and those tagged 2 moved as one body. The undoped stacks' and crystalline oxides' values were calculated beforehand in the DFT code, with the same PAW files. A threshold shift is the vacuum step of a blank, which is the same stack with a layer of HfO₂, less this stack's.", "check_against_measurements": "This method missed its check: for six elements, differences between mean shifts were 0.32 V off, where 0.25 was allowed and predicting no change gives 0.44. That supports a large change's direction, and not its size. The other quantities are unchecked. No measured shift was compared for Ce. No measured shift was compared for W.", "limits": "There is no silicon channel, gate metal or fixed charge, and the layer was put at the interface by hand. The potentials have no explicit long-range electrostatics. PET-MAD's energies favour large dipoles more than r²SCAN's do, so it probably exaggerates differences between layers. The slab's free faces can set its gap. The melt's height is fixed by an assumed volume for each oxide, which the added thickness mostly repeats.", "note": "This is one small glass. Its step scatters from glass to glass by 0.6 to 1.2 V, depending on the layer, so only the mean of many is a prediction. A state's shares are as the DFT code divides it among the atoms, and another division would give other shares.", "zero_of_the_shifts": "The blank only adds HfO₂ to HfO₂, which should shift nothing, yet its vacuum step lies 0.26 ± 0.05 V from that of the stack with no layer, for an unknown cause. So the zero of these shifts is unsure by about that much, and those from the blank were mostly more negative than the measured ones.", "threshold_shift_of_all_cells_V": {"mean": -0.465, "standard_error": 0.059, "cells": 124, "mean_from_the_stack_with_no_layer": -0.196}, "r2SCAN": {"vacuum_step_hafnia_less_silica_eV": -1.136, "slab_gap_eV": 1.232, "highest_filled_state_shares": {"Si": 0.0, "O": 0.93, "Hf": 0.06, "Ce": 0.01, "W": 0.0}, "lowest_empty_state_shares": {"Si": 0.0, "O": 0.02, "Hf": 0.0, "Ce": 0.97, "W": 0.0}, "threshold_shift_V": -0.337, "largest_force_left_eV_per_angstrom": 0.347, "dopants": {"Ce": {"effective_coordination_number": 5.42, "oxygen_bond_angstrom": 2.228, "share_of_its_oxygens_on_Si": 0.1, "share_of_its_oxygens_on_Hf": 0.65}, "W": {"effective_coordination_number": 4.35, "oxygen_bond_angstrom": 1.823, "share_of_its_oxygens_on_Si": 0.0, "share_of_its_oxygens_on_Hf": 0.31}}, "Si_O_Si_bridges": 47, "oxygens_on_one_Si": 2, "O_O_bonds": 0}, "structure_from_the_learned_potentials": {"cell_angstrom": [10.5, 10.5, 30.0], "elements": "Si Si O O O O O Si O O Si O O O Si O O O Si O O Si Si O O O O Si O O O O Si O Si O Si O Si O O O O O Si O Si Si Si O O Si Si O O O O O O Si O O O O O Si O Si Si O Si O O O O Hf O Hf Hf Hf O O O O O O Hf Hf Hf O O O Hf Hf Hf O O O O O Hf O O O O Hf Hf O O Hf O Hf O O O Hf Hf O O O Hf Hf O O Hf O Hf Hf O Hf O Hf O O O O O O O O O O O O O Ce O Ce O O O W O O O O Ce W O O O W O O Ce O O O O O W O", "tags": "0001110101000000110010010001101100011110110111111000000001011011000101102221221221121121121221121121222211112222121212121211112221221111111122221111111111111111111111111111", "positions_angstrom": [[7.484, 8.54, 6.112], [7.099, 0.85, 6.1], [1.597, 6.34, 5.769], [8.427, 0.052, 11.45], [5.605, 4.002, 12.026], [0.285, 9.057, 11.451], [4.735, 9.194, 8.778], [1.933, 8.95, 11.562], [6.748, 2.186, 5.234], [0.41, 0.914, 10.919], [2.865, 2.581, 6.237], [6.34, 3.605, 7.344], [8.898, 7.745, 6.158], [1.711, 3.65, 5.8], [1.023, 4.974, 6.411], [5.766, 0.5, 7.0], [3.006, 4.984, 12.184], [8.148, 5.023, 11.908], [5.43, 6.338, 5.875], [4.28, 2.982, 5.596], [6.578, 9.04, 12.231], [6.027, 9.98, 8.25], [9.657, 0.68, 7.93], [9.791, 3.128, 11.298], [5.428, 6.012, 7.49], [2.886, 7.628, 7.726], [1.308, 4.886, 8.013], [4.041, 3.813, 11.704], [1.703, 6.223, 10.168], [9.919, 5.189, 6.219], [6.684, 0.004, 9.636], [0.357, 5.43, 12.27], [6.574, 5.019, 8.127], [10.076, 2.051, 8.725], [5.82, 3.424, 5.803], [1.59, 3.047, 10.02], [6.796, 10.322, 11.267], [3.567, 2.342, 12.376], [1.812, 6.03, 11.778], [6.456, 7.503, 5.446], [3.463, 1.156, 10.041], [9.836, 5.198, 9.873], [7.07, 8.876, 7.66], [2.146, 7.525, 12.339], [6.595, 5.154, 11.403], [6.534, 5.007, 9.761], [9.645, 4.729, 11.407], [3.87, 0.878, 11.593], [9.847, 10.205, 10.744], [3.097, 2.569, 7.836], [2.08, 8.963, 5.64], [1.762, 10.338, 6.47], [2.645, 7.499, 6.122], [8.332, 1.097, 7.12], [2.472, 10.2, 7.914], [7.482, 9.965, 5.3], [10.321, 6.966, 8.17], [2.511, 8.769, 10.081], [4.007, 6.961, 5.432], [0.582, 5.854, 9.08], [3.038, 4.349, 15.292], [2.395, 1.121, 5.716], [9.578, 10.048, 9.125], [3.996, 3.698, 10.08], [0.201, 0.15, 6.8], [9.241, 6.435, 7.048], [7.943, 5.784, 7.74], [0.172, 2.327, 10.212], [3.154, 8.936, 8.648], [1.377, 1.172, 14.771], [3.022, 2.599, 9.415], [5.884, 4.93, 5.148], [5.696, 4.177, 22.836], [5.698, 7.677, 22.829], [8.224, 0.683, 23.03], [0.224, 7.816, 20.777], [8.221, 7.682, 23.027], [4.439, 0.677, 24.413], [8.146, 0.625, 20.233], [9.689, 4.179, 24.425], [2.969, 7.674, 23.02], [2.892, 10.177, 12.178], [1.566, 7.817, 19.285], [0.449, 0.69, 22.832], [9.134, 4.045, 19.28], [1.521, 6.025, 21.231], [4.441, 4.175, 24.419], [5.218, 0.731, 17.275], [3.001, 9.362, 19.254], [5.729, 2.429, 24.793], [9.491, 6.576, 17.557], [0.445, 4.177, 22.842], [9.69, 7.68, 24.414], [8.106, 5.689, 19.108], [10.489, 4.08, 20.663], [3.29, 2.423, 24.848], [1.706, 9.448, 21.231], [4.332, 2.573, 20.833], [0.481, 9.432, 24.776], [4.136, 2.436, 17.169], [1.858, 9.428, 23.309], [0.447, 7.676, 22.832], [2.973, 0.68, 23.023], [3.291, 9.425, 24.834], [6.83, 1.96, 16.706], [0.55, 0.631, 20.748], [5.35, 4.328, 20.704], [6.399, 3.817, 15.026], [8.54, 5.935, 24.847], [9.693, 0.681, 24.417], [5.7, 0.687, 22.834], [1.854, 2.427, 23.322], [9.57, 2.01, 20.85], [5.729, 9.428, 24.781], [1.551, 0.4, 19.031], [7.106, 5.93, 23.318], [5.287, 0.762, 20.74], [8.221, 4.18, 23.039], [4.279, 6.017, 21.0], [3.291, 5.93, 24.845], [5.607, 7.658, 20.674], [7.108, 9.432, 23.317], [3.124, 7.196, 14.839], [9.041, 4.07, 15.188], [5.447, 7.817, 17.375], [6.921, 2.067, 21.152], [4.438, 7.674, 24.408], [1.853, 5.924, 23.321], [8.542, 9.43, 24.845], [2.693, 6.024, 19.554], [0.48, 5.932, 24.793], [7.105, 2.431, 23.324], [6.746, 7.488, 18.901], [6.501, 0.534, 19.017], [6.909, 9.596, 21.182], [4.353, 9.37, 20.772], [6.875, 5.943, 21.11], [4.159, 7.508, 19.069], [9.619, 9.61, 20.645], [9.382, 0.771, 18.541], [8.542, 2.43, 24.852], [5.729, 5.928, 24.785], [0.481, 2.427, 24.796], [2.97, 4.176, 23.036], [4.618, 0.637, 15.362], [2.715, 2.592, 19.048], [1.387, 4.378, 19.279], [3.033, 1.924, 14.959], [4.21, 9.416, 17.498], [5.469, 0.706, 11.74], [4.008, 0.762, 19.084], [7.773, 2.603, 15.215], [6.256, 8.639, 15.724], [2.398, 6.185, 17.429], [6.492, 4.361, 19.074], [9.548, 6.242, 20.491], [5.55, 4.219, 17.045], [2.306, 5.93, 15.695], [0.542, 9.862, 16.69], [6.042, 6.474, 12.141], [5.013, 6.174, 16.435], [9.107, 5.81, 15.961], [3.978, 4.46, 18.986], [1.303, 2.252, 17.236], [6.158, 7.766, 13.844], [0.475, 5.919, 15.371], [1.556, 2.453, 21.103], [8.283, 6.878, 14.844], [9.308, 1.533, 15.921], [7.584, 1.698, 13.798], [0.02, 0.932, 17.123], [7.628, 5.21, 17.007]]}, "structure_after_r2SCAN": {"cell_angstrom": [10.5, 10.5, 30.0], "elements": "Si Si O O O O O Si O O Si O O O Si O O O Si O O Si Si O O O O Si O O O O Si O Si O Si O Si O O O O O Si O Si Si Si O O Si Si O O O O O O Si O O O O O Si O Si Si O Si O O O O Hf O Hf Hf Hf O O O O O O Hf Hf Hf O O O Hf Hf Hf O O O O O Hf O O O O Hf Hf O O Hf O Hf O O O Hf Hf O O O Hf Hf O O Hf O Hf Hf O Hf O Hf O O O O O O O O O O O O O Ce O Ce O O O W O O O O Ce W O O O W O O Ce O O O O O W O", "tags": "0001110101000000110010010001101100011110110111111000000001011011000101102221221221121121121221121121222211112222121212121211112221221111111122221111111111111111111111111111", "positions_angstrom": [[7.484, 8.54, 6.112], [7.099, 0.85, 6.1], [1.597, 6.34, 5.769], [8.428, 0.032, 11.423], [5.573, 4.037, 12.035], [0.286, 9.047, 11.428], [4.735, 9.194, 8.778], [1.931, 8.948, 11.556], [6.748, 2.186, 5.234], [0.407, 0.904, 10.914], [2.865, 2.581, 6.237], [6.34, 3.605, 7.344], [8.898, 7.745, 6.158], [1.711, 3.65, 5.8], [1.023, 4.974, 6.411], [5.766, 0.5, 7.0], [2.965, 4.99, 12.178], [8.131, 5.019, 11.882], [5.43, 6.338, 5.875], [4.28, 2.982, 5.596], [6.567, 9.027, 12.142], [6.027, 9.98, 8.25], [9.657, 0.68, 7.93], [9.794, 3.126, 11.284], [5.428, 6.012, 7.49], [2.886, 7.628, 7.726], [1.308, 4.886, 8.013], [4.019, 3.836, 11.686], [1.69, 6.224, 10.155], [9.919, 5.189, 6.219], [6.683, 0.045, 9.611], [0.318, 5.446, 12.232], [6.574, 5.019, 8.127], [10.076, 2.051, 8.725], [5.82, 3.424, 5.803], [1.591, 3.039, 10.023], [6.797, 10.337, 11.237], [3.563, 2.354, 12.341], [1.771, 6.039, 11.758], [6.456, 7.503, 5.446], [3.476, 1.165, 10.028], [9.82, 5.184, 9.842], [7.07, 8.876, 7.66], [2.106, 7.521, 12.341], [6.585, 5.15, 11.38], [6.528, 4.966, 9.748], [9.623, 4.722, 11.376], [3.878, 0.875, 11.574], [9.85, 10.194, 10.73], [3.097, 2.569, 7.836], [2.08, 8.963, 5.64], [1.762, 10.338, 6.47], [2.645, 7.499, 6.122], [8.332, 1.097, 7.12], [2.472, 10.2, 7.914], [7.482, 9.965, 5.3], [10.321, 6.966, 8.17], [2.514, 8.752, 10.079], [4.007, 6.961, 5.432], [0.572, 5.847, 9.073], [3.615, 4.384, 14.949], [2.395, 1.121, 5.716], [9.583, 10.041, 9.111], [3.984, 3.724, 10.068], [0.201, 0.15, 6.8], [9.241, 6.435, 7.048], [7.943, 5.784, 7.74], [0.174, 2.318, 10.211], [3.154, 8.936, 8.648], [1.424, 1.092, 14.553], [3.023, 2.605, 9.413], [5.884, 4.93, 5.148], [6.297, 4.12, 22.411], [6.299, 7.621, 22.404], [8.825, 0.627, 22.605], [0.813, 7.777, 20.336], [8.822, 7.625, 22.602], [5.04, 0.62, 23.988], [8.763, 0.564, 19.619], [10.29, 4.123, 24.0], [3.57, 7.617, 22.595], [2.898, 10.178, 12.148], [2.181, 7.74, 18.864], [1.05, 0.633, 22.407], [9.745, 4.006, 18.891], [2.109, 5.945, 20.799], [5.042, 4.118, 23.994], [5.682, 0.638, 16.747], [3.566, 9.325, 18.874], [6.33, 2.372, 24.368], [10.08, 6.534, 17.199], [1.046, 4.121, 22.417], [10.291, 7.624, 23.989], [8.693, 5.628, 18.739], [11.134, 4.079, 20.23], [3.891, 2.366, 24.423], [2.272, 9.355, 20.823], [4.937, 2.513, 20.397], [1.082, 9.375, 24.351], [4.624, 2.437, 16.757], [2.459, 9.371, 22.884], [1.048, 7.619, 22.407], [3.574, 0.624, 22.598], [3.892, 9.368, 24.409], [7.158, 2.015, 16.144], [1.157, 0.59, 20.359], [5.936, 4.279, 20.29], [6.917, 4.04, 14.67], [9.141, 5.879, 24.422], [10.294, 0.625, 23.992], [6.301, 0.631, 22.409], [2.455, 2.371, 22.897], [10.17, 1.909, 20.31], [6.33, 9.372, 24.356], [2.203, 0.37, 18.697], [7.707, 5.873, 22.894], [5.918, 0.696, 20.285], [8.822, 4.124, 22.614], [4.865, 5.957, 20.617], [3.892, 5.874, 24.42], [6.24, 7.641, 20.288], [7.709, 9.375, 22.892], [3.826, 7.208, 14.396], [9.577, 4.086, 14.725], [6.079, 7.9, 17.088], [7.54, 1.959, 20.662], [5.039, 7.618, 23.984], [2.454, 5.868, 22.896], [9.143, 9.374, 24.42], [3.325, 5.978, 19.156], [1.081, 5.875, 24.368], [7.706, 2.375, 22.899], [7.412, 7.469, 18.545], [7.065, 0.388, 18.482], [7.502, 9.52, 20.734], [4.943, 9.336, 20.379], [7.47, 5.871, 20.689], [4.816, 7.464, 18.705], [10.233, 9.572, 20.062], [9.865, 0.873, 17.88], [9.143, 2.373, 24.428], [6.33, 5.872, 24.36], [1.082, 2.37, 24.371], [3.571, 4.12, 22.611], [4.683, 0.62, 14.98], [3.316, 2.516, 18.649], [2.006, 4.347, 18.814], [3.157, 1.962, 14.854], [4.632, 9.338, 17.097], [5.476, 0.718, 11.725], [4.637, 0.718, 18.631], [8.216, 2.686, 14.728], [6.678, 8.99, 15.502], [3.148, 6.224, 16.975], [7.069, 4.301, 18.649], [10.146, 6.189, 20.108], [6.069, 4.223, 16.643], [2.898, 5.989, 15.26], [0.889, 9.719, 16.353], [6.042, 6.511, 12.033], [5.869, 6.368, 15.937], [9.64, 5.803, 15.608], [4.585, 4.427, 18.562], [1.812, 2.096, 16.826], [6.371, 7.715, 13.784], [1.072, 5.96, 14.991], [2.15, 2.424, 20.684], [8.72, 6.918, 14.632], [9.543, 1.429, 15.292], [7.84, 1.96, 13.244], [0.445, 0.872, 16.391], [8.259, 5.08, 16.657]]}, "run_times": ["melt and quench of 2 cells with the learned potential PET-MAD, 64 runs (172 atoms): 3,196 to 5,453 s each on 4 vCPUs (AMD EPYC).", "r²SCAN relaxation, 128 runs (172 atoms): 432 to 8,788 s each on 16 vCPUs (AMD EPYC, Intel Xeon).", "HSE06 single point, 4 runs (172 atoms): 599 to 1,943 s each on 16 vCPUs (AMD EPYC, Intel Xeon)."]}